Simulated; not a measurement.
{"material": "amorphous Ge₃₆Te₆₄", "nominal_atomic_percent": {"Ge": 36.0, "Te": 64.0}, "how_its_cells_were_made": "A learned potential (a NEP) cooled 6 melts of about 100 atoms (starting temperature 1200 K) at 0.7 to 2.1 K/ps, under 0.3 GPa, and another, PET-MAD, annealed them. VASP, in r²SCAN+rVV10 without spin, then relaxed each glass's atoms and volume at 0 K. The melts were cooled under a load, which was chosen to bring six trial glasses near their measured densities. So fast a quench leaves more disorder than a real glass has, and the composition may really crystallise or unmix.", "cells": 6, "density": {"method": "The volume that VASP's r²SCAN+rVV10 gave after the learned potential's quench.", "known_error": "It was about 4% under the measured density in 32 chalcogenide glasses and films.", "g_per_cm3": 5.4}, "thermal_conductivity": {"method": "Calculated by the harmonic theory of Allen and Feldman, in r²SCAN+rVV10 without spin, by our plane-wave PAW DFT code. That relaxed each cell's atoms again at its volume, to 0.003 eV/Å, and found its force constants by perturbation theory, at 300 eV and Γ. They were interpolated to 4×4×4 wavevectors. The long-ranged forces of the Born charges are left out in every cell, where the filled and empty levels at that k-point, which may be a defect's, lie within 0.5 eV, and the levels there are smeared by 0.05 eV. A mode's diffusivity sums its couplings to the others by the heat flux, and we gave that sum's delta function a Gaussian's standard deviation of 0.28 to 0.3 meV, which is four spacings of the lower half of the modes. The modes have Bose–Einstein statistics, and the structure is frozen at every temperature. Anharmonicity, the long free paths of sound waves, any electrons' heat and a film's interfaces are left out.", "known_error": "It usually reads low, and it failed its check on changes. For about 35 chalcogenide glasses and films at room temperature, it gave a median of about 0.75 of the measured value, and 0.6 to 1.15 for eight in ten. Most bulk selenides read about 0.7, as did Ge₂Sb₂Te₅, the best-measured film, while one laboratory's films and two Te-rich glasses mostly read high. It followed the changes among bulk Ge–Ga–Se glasses, but among like tellurides it did worse than assuming none. Other temperatures are unchecked, and many such glasses soften or crystallise below 600 K.", "numerical_tests": "In tests on about ten chalcogenide cells, another k-point moved the value at 300 K by up to 4%, and the recommended 500 eV by about 1% at most. Leaving out the Born charges' forces lowered it by 2 to 6%. VASP's force constants, with our own sum, gave 7% more in one cell. Twice the atoms moved GeSe₂'s by −1 ± 3%.", "cautions": ["Some of these results are doubtful; see the notes after them."], "at_300_k_w_per_m_k": 0.144, "its_standard_error_over_the_cells": 0.004, "by_cell_at_300_k_w_per_m_k": {"1": 0.153, "2": 0.151, "3": 0.129, "4": 0.151, "5": 0.135, "6": 0.146}, "thermal_diffusivity_at_300_k_mm2_per_s": 0.119, "by_temperature_w_per_m_k": {"100 K": 0.136, "150 K": 0.141, "200 K": 0.143, "250 K": 0.144, "300 K": 0.144, "400 K": 0.145, "500 K": 0.145, "600 K": 0.145}, "notes_on_the_results": {"cautions": ["In cell 4, some interpolated modes away from Γ are imaginary, and are left out."]}}, "minimum_thermal_conductivity": {"method": "Cahill and Pohl's formula, for comparison, with the speeds of sound from Voigt's averages of VASP's r²SCAN+rVV10 elastic constants. For those a learned potential proposed how the ions follow a strain.", "known_error": "It reads high. For about 35 chalcogenides, the value at 300 K was a median 1.3 times the measured one, and 1.1 to 2.1 for eight in ten. Such cells' Young's moduli average about 14% under the measured ones, so the speeds are probably a little low.", "longitudinal_and_transverse_speeds_km_per_s": [2.36, 1.3], "at_300_k_w_per_m_k": 0.26, "at_high_temperature_w_per_m_k": 0.27}, "thermodynamics": {"method": "Our harmonic sums over the same r²SCAN+rVV10 modes of our DFT code, at constant volume.", "known_error": "They weren't checked against measurements. They leave out anharmonicity, expansion, the glass transition and the configurational entropy.", "heat_capacity_j_per_g_k": {"100 K": 0.183, "150 K": 0.206, "200 K": 0.216, "250 K": 0.221, "300 K": 0.224, "400 K": 0.227, "500 K": 0.229, "600 K": 0.229}, "vibrational_entropy_at_300_k_j_per_k_and_mole_of_atoms": 46.8, "zero_point_energy_mev_per_atom": 20.3}, "vibrations": {"method": "Our sums over the same harmonic r²SCAN+rVV10 modes and Allen–Feldman diffusivities of our DFT code, with the cells pooled. A participation ratio is 1 where all atoms share a mode's energy equally.", "known_error": "They weren't checked against measurements. In four cells of various glasses, VASP's wavenumbers agreed within about 5 cm⁻¹ (root mean square). So small a cell describes the lowest band poorly, and overstates a localised mode's participation ratio.", "columns": ["per cent of the modes", "their mean diffusivity in mm²/s", "per cent of the conductivity at 300 K", "their mean participation ratio at Γ"], "by_wavenumber_per_cm": {"0 to 20": [2.7, 0.547, 12.7, 0.38], "20 to 40": [11.1, 0.28, 26.8, 0.46], "40 to 60": [15.2, 0.196, 25.8, 0.47], "60 to 80": [16.0, 0.143, 19.7, 0.46], "80 to 100": [9.9, 0.085, 7.2, 0.33], "100 to 120": [5.6, 0.04, 1.9, 0.17], "120 to 140": [7.6, 0.036, 2.3, 0.2], "140 to 160": [5.4, 0.018, 0.8, 0.11], "160 to 180": [6.5, 0.016, 0.8, 0.1], "180 to 200": [5.9, 0.012, 0.6, 0.08], "200 to 220": [6.5, 0.015, 0.8, 0.09], "220 to 240": [6.2, 0.013, 0.6, 0.08], "240 to 260": [1.1, 0.003, 0.0, 0.04], "260 to 280": [0.2, 0.0, 0.0, 0.02], "280 to 300": [0.2, 0.0, 0.0, 0.02]}}, "notes_on_the_results": {"remarks": ["2 of the 6 melts showed Bragg peaks at first, and ended amorphous only when cooled again, faster."]}, "run_times": ["r²SCAN+rVV10 relaxation, perturbation theory and Allen–Feldman sums in our DFT code, 6 runs (100 atoms): 2,584 to 2,811 s each on 16 vCPUs (AMD EPYC)."]}